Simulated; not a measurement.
{"formula": "ZnInAlTe4", "space_group": "I-4", "property": "orbital make-up of the electronic states", "method": {"name": "r²SCAN+rVV10, with Löwdin's projections of the states", "program": "our DFT code", "known_error": "In our tests on 61 crystals, our DFT code and VASP agreed within 0.05 eV on a centre and 1 point on a share nine times in ten, but another choice of orbitals often changes a share by 10 to 60% of itself, and typically moves a centre by 0.1 eV, or by 0.3 for an early metal's d and 0.7 for a metal's p."}, "notes": ["Our DFT code projects the states on free atoms' orbitals, made orthogonal by Löwdin's method, and our own script averages over energy, so counts and shares are approximate.", "A shell's centre is the mean energy of the middle 80% of its filled states, over all its element's atoms, and its marks are the means around their 10% and 90% points. Its count includes its share of the bonds, so a formally empty shell has one too.", "In our tests against measurement (in arXiv:1505.05245 and arXiv:2007.11150), r²SCAN put the d states of Zn and Cd 1.6 to 3.2 eV too high.", "Energies are from the valence-band top, and states are counted down to −17 eV. A shell may have gaps between its marks, so its centre is a mean and needn't be a level. Weight in a distant band can pull a mark far out, and the centre too.", "The shares of the highest filled and the lowest empty state are means over any states that are degenerate with them. Those within 0.3 eV can differ, since a flatter band nearby can outweigh that state.", "The rest of the states lies in shells that aren't named, such as most elements' outer s, or in no orbital, as between the atoms. Most metals' empty p shells aren't projected on, so their neighbours' counts and shares take in part of that weight.", "These states are calculated without spin–orbit coupling, which would split In 5p and Te 5p.", "The remaining notes are on the crystal's structure and ground state.", "The gap in r²SCAN+rVV10 is typically 20 to 30% too narrow, by our tests.", "With spin–orbit coupling a gap in r²SCAN+rVV10 is usually too narrow, so it needn't be nearer the real one than the gap without."], "values": {"filled_shells": {"Zn 3d": {"electrons_per_atom": 10.0, "centre_eV": -6.86, "lower_mark_eV": -6.9, "upper_mark_eV": -6.8}, "In 5s": {"electrons_per_atom": 1.1, "centre_eV": -5.96, "lower_mark_eV": -11.3, "upper_mark_eV": -3.4}, "In 5p": {"electrons_per_atom": 1.8, "centre_eV": null, "lower_mark_eV": null, "upper_mark_eV": -1.1}, "Al 3p": {"electrons_per_atom": 1.8, "centre_eV": null, "lower_mark_eV": null, "upper_mark_eV": -1.5}, "Te 5s": {"electrons_per_atom": 1.7, "centre_eV": -10.87, "lower_mark_eV": -11.6, "upper_mark_eV": -6.9}, "Te 5p": {"electrons_per_atom": 4.5, "centre_eV": -2.29, "lower_mark_eV": -5.0, "upper_mark_eV": -0.6}}, "shares_within_0.3_eV_of_the_valence_band_top_percent": {"Te 5p": 91, "In 5p": 2, "Te 5s": 2, "Al 3p": 1, "Zn 3d": 1, "the rest": 3}, "shares_within_0.3_eV_of_the_conduction_band_bottom_percent": {"Te 5p": 46, "In 5s": 38, "Al 3p": 2, "In 5p": 1, "Te 5s": 1, "the rest": 11}, "shares_of_the_highest_filled_state_percent": {"Te 5p": 93, "Te 5s": 2, "In 5p": 1, "Al 3p": 1, "Zn 3d": 1, "the rest": 3}, "shares_of_the_lowest_empty_state_percent": {"Te 5p": 46, "In 5s": 41, "Al 3p": 3, "Te 5s": 1, "the rest": 10}}, "structure": {"cell": {"a": 6.027, "c": 12.259}, "sites": [["Zn", "2a", 0, 0, 0], ["In", "2c", 0, 0.5, 0.25], ["Al", "2b", 0, 0, 0.5], ["Te", "8g", 0.2211, 0.2749, 0.627]], "relaxed_in": "r²SCAN+rVV10", "starting_structure": "a calculated one from the Open Quantum Materials Database"}, "ground_state": {"method": "r²SCAN+rVV10", "program": "our DFT code", "energy_above_hull_meV_per_atom": 1, "magnetic_order": "none"}, "notes_on_the_results": {"notes": ["Part of In 5p lies far down, among the s bands, which pull its lower mark down to −11.1 eV, and can pull its centre too, which comes out at −4.38 eV, so neither is given as a value.", "Part of Al 3p lies far down, among the s bands, which pull its lower mark down to −11.0 eV, and can pull its centre too, which comes out at −4.82 eV, so neither is given as a value."]}, "run_times": {"this_property": ["Our DFT code, r²SCAN+rVV10 single point with density of states (7 atoms, 5×5×5 k-mesh, 10×10×10 k-mesh for the density of states): 26 s on 16 vCPUs (AMD EPYC)."]}}